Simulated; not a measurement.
{"formula": "MgB2O4", "space_group": "C2/c", "property": "Seebeck coefficient against doping and temperature", "of": {"carriers": "electrons"}, "method": {"name": "Boltzmann equation at a constant relaxation time, on r²SCAN's bands with spin–orbit coupling", "program": "The DFT code and BoltzTraP2 26.3.1", "known_error": "In our only tests with gaps over 1 eV in r²SCAN, on three oxides and TiCoSb, whose gaps reach 2.2 eV, it fell short of all 14 measured coefficients, typically by a third."}, "notes": ["BoltzTraP2 interpolated the bands from 264 k-points that symmetry leaves distinct, and misses further points near the edges by about 1 meV.", "Each mass is that of one parabolic band with as many electrons and the same conductivity or Seebeck coefficient.", "The values without an axis are for grains of all orientations side by side. In so low a symmetry the axes are the conductivity's principal ones, which are found anew at each doping and temperature.", "While one sign of carrier conducts, the coefficient depends on how the relaxation time changes with energy, and not on its length. The second set of values has scattering in proportion to the density of states, which in doped crystals missed measurements by more, nearly always falling short, and sometimes had the wrong sign.", "The highest power factor is sought among the dopings of 10¹⁷ to 10²¹ per cm³ that give the coefficient the carriers' own sign, and leave the Fermi level within 0.5 eV of the gap.", "Doping only moves the Fermi level in the static crystal's bands, which is crude at 10²¹ per cm³. Phonon drag and polarons are left out, and whether the crystal can be so doped or so heated isn't calculated.", "The remaining notes are on the crystal's structure and ground state.", "The gap in r²SCAN is typically 20 to 30% too narrow, by our tests."], "caution": "Some of these results are doubtful; see the notes after them.", "structure": {"cell": {"a": 9.274, "b": 5.597, "c": 4.439, "beta": 108.08}, "sites": [["Mg", "4e", 0, 0.1691, 0.25], ["B", "8f", 0.188, 0.392, 0.879], ["O", "8f", 0.1394, 0.4131, 0.538], ["O", "8f", 0.143, 0.151, 0.9774]], "relaxed_in": "r²SCAN", "starting_structure": "a calculated one from the Open Quantum Materials Database"}, "values": {"net_doping_per_cm3": [1e+18, 1e+19, 1e+20, 1e+21], "seebeck_coefficient_microvolt_per_K": {"300 K": [-423, -231, -79, null], "600 K": [-515, -319, -141, null], "900 K": [-570, -373, -187, null]}, "seebeck_coefficient_with_scattering_by_density_of_states_microvolt_per_K": {"300 K": [-372, -186, -51, null], "600 K": [-463, -268, -98, null], "900 K": [-515, -318, -136, null]}, "seebeck_coefficient_by_axis_microvolt_per_K": {"best conducting": {"300 K": [-424, -232, -81, null], "600 K": [-517, -321, -144, null], "900 K": [-574, -377, -191, null]}, "second": {"300 K": [-424, -232, -80, null], "600 K": [-516, -320, -142, null], "900 K": [-571, -374, -188, null]}, "third": {"300 K": [-421, -228, -76, null], "600 K": [-509, -313, -134, null], "900 K": [-560, -362, -175, null]}}, "conductivity_over_relaxation_time_1e18_per_ohm_m_s": {"300 K": [0.049, 0.49, 4.7, null], "600 K": [0.047, 0.47, 4.5, null], "900 K": [0.045, 0.45, 4.4, null]}, "conductivity_over_relaxation_time_by_axis_1e18_per_ohm_m_s": {"best conducting": {"300 K": [0.062, 0.61, 5.9, null], "600 K": [0.06, 0.6, 5.8, null], "900 K": [0.058, 0.58, 5.7, null]}, "second": {"300 K": [0.054, 0.53, 5.1, null], "600 K": [0.052, 0.51, 5.0, null], "900 K": [0.05, 0.5, 4.8, null]}, "third": {"300 K": [0.032, 0.32, 3.0, null], "600 K": [0.03, 0.3, 2.8, null], "900 K": [0.028, 0.28, 2.6, null]}}, "fermi_level_above_the_conduction_band_bottom_eV": {"300 K": [-0.06, 0.0, 0.13, null], "600 K": [-0.18, -0.06, 0.11, null], "900 K": [-0.32, -0.14, 0.08, null]}, "conductivity_mass_in_electron_masses": {"300 K": [0.57, 0.58, 0.6, null], "600 K": [0.6, 0.6, 0.62, null], "900 K": [0.62, 0.63, 0.64, null]}, "seebeck_mass_in_electron_masses": {"300 K": [0.58, 0.58, 0.59, null], "600 K": [0.59, 0.59, 0.6, null], "900 K": [0.6, 0.6, 0.61, null]}, "highest_power_factor_over_relaxation_time_1e10_W_per_m_K2_s": {"300 K": 3.3, "600 K": 9.0, "900 K": 16}, "doping_at_that_power_factor_per_cm3": {"300 K": 4e+19, "600 K": 1e+20, "900 K": 2e+20}, "seebeck_coefficient_at_that_power_factor_microvolt_per_K": {"300 K": -130, "600 K": -131, "900 K": -132}, "gap_of_these_bands_eV": 7.64}, "ground_state": {"method": "r²SCAN", "program": "dft", "energy_above_hull_meV_per_atom": 34, "magnetic_order": "none"}, "notes_on_the_results": {"notes": ["The bands have a gap of 7.64 eV, against a gap of 7.64 eV without spin–orbit coupling.", "Within 0.3 eV of their bottom, the conduction bands have minima at Γ (one valley).", "A null Seebeck coefficient at one doping is where the Fermi level would lie over 0.5 eV beyond the gap, which wasn't calculated."]}, "run_times": {"this_property": ["r²SCAN+SOC single point with band energies, 3 runs (14 atoms, 80 k-points): from 8 s (bands at 12 k-points) to 25 s (bands at 171 k-points) on 16 vCPUs (Intel Xeon), summing to 50 s.", "BoltzTraP2, band interpolation and Boltzmann transport (14 atoms, 8 bands, 264 irreducible k-points): 10 s on 4 vCPUs (AMD EPYC).", "BoltzTraP2, band interpolation and search for valleys (14 atoms, 8 bands, 264 irreducible k-points): 6 s on 4 vCPUs (AMD EPYC).", "Together these used 14 vCPU-minutes."]}}